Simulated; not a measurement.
{"formula": "AgInTeSe", "space_group": "Cc", "property": "Raman spectrum", "method": {"name": "harmonic modes at Γ, from force constants by displacements in r²SCAN+rVV10, and Born charges and Raman tensors by perturbation theory in r²SCAN, with Placzek's formula for a powder's areas at 532 nm and 300 K, off resonance", "program": "The DFT code, with our own scripts for the modes, their symmetries and their areas", "known_error": "In our tests on 40 insulators, half of 110 measured Raman lines were met within 1.4%, and nine in ten within 7%."}, "notes": ["Strongest means of largest area. Widths aren't calculated, and a narrow line may stand taller.", "Only a few kinds of bond are examined in naming a mode's motion, so it may also stretch others.", "Stability away from Γ wasn't calculated.", "The values leave out spin–orbit coupling.", "The remaining notes are on the crystal's structure and ground state.", "r²SCAN+rVV10 puts Cu's and Ag's filled d levels too high, so such a compound's gap is typically 0.6 to 1.1 eV too narrow, and can close.", "With spin–orbit coupling a gap in r²SCAN+rVV10 is usually too narrow, so it needn't be nearer the real one than the gap without."], "caution": "Some of these results are doubtful; see the notes after them.", "values": {"lines_allowed_by_symmetry": 21, "strongest_line_cm-1": null, "strongest_line_percent_of_area": null, "strongest_line_efficiency_1e-9_per_cm_per_sr": null, "total_efficiency_1e-9_per_cm_per_sr": null, "lines": [{"frequency_cm-1": 24, "symmetry": "A″", "area_percent_of_strongest": null, "kinetic_energy_and_motion": "Ag 58%, Te 22%"}, {"frequency_cm-1": 24, "symmetry": "A′", "area_percent_of_strongest": null, "kinetic_energy_and_motion": "Ag 58%, Te 19%"}, {"frequency_cm-1": 43, "symmetry": "A′", "area_percent_of_strongest": null, "kinetic_energy_and_motion": "Ag 42%, In 31%"}, {"frequency_cm-1": 51, "symmetry": "A″", "area_percent_of_strongest": null, "kinetic_energy_and_motion": "Ag 52%, In 23%, Te 18%"}, {"frequency_cm-1": 55, "symmetry": "A′", "area_percent_of_strongest": null, "kinetic_energy_and_motion": "In 49%, Te 18%, Ag 17%"}, {"frequency_cm-1": 56, "symmetry": "A″", "area_percent_of_strongest": null, "kinetic_energy_and_motion": "In 43%, Ag 23%, Te 20%"}, {"frequency_cm-1": 105, "symmetry": "A″", "area_percent_of_strongest": null, "kinetic_energy_and_motion": "Ag 62%, In 20%, Te 17%"}, {"frequency_cm-1": 107, "symmetry": "A′", "area_percent_of_strongest": null, "kinetic_energy_and_motion": "Ag 64%, In 20%"}, {"frequency_cm-1": 125, "symmetry": "A″", "area_percent_of_strongest": null, "kinetic_energy_and_motion": "Ag 43%, In 39%; stretches Ag–Se"}, {"frequency_cm-1": 128, "symmetry": "A′", "area_percent_of_strongest": null, "kinetic_energy_and_motion": "Te 58%, Ag 36%"}, {"frequency_cm-1": 129, "symmetry": "A″", "area_percent_of_strongest": null, "kinetic_energy_and_motion": "Te 74%, Ag 17%"}, {"frequency_cm-1": 141, "symmetry": "A′", "area_percent_of_strongest": null, "kinetic_energy_and_motion": "Te 55%, Se 34%"}, {"frequency_cm-1": 149, "symmetry": "A″", "area_percent_of_strongest": null, "kinetic_energy_and_motion": "Se 65%, Te 19%; stretches Ag–Se"}, {"frequency_cm-1": 154, "symmetry": "A″", "area_percent_of_strongest": null, "kinetic_energy_and_motion": "Te 50%, Se 32%, In 15%"}, {"frequency_cm-1": 154, "symmetry": "A′", "area_percent_of_strongest": null, "kinetic_energy_and_motion": "Se 56%, Ag 26%; stretches Ag–Se"}, {"frequency_cm-1": 170, "symmetry": "A″", "area_percent_of_strongest": null, "kinetic_energy_and_motion": "In 55%, Te 43%"}, {"frequency_cm-1": 171, "symmetry": "A′", "area_percent_of_strongest": null, "kinetic_energy_and_motion": "Te 48%, In 36%"}, {"frequency_cm-1": 186, "symmetry": "A′", "area_percent_of_strongest": null, "kinetic_energy_and_motion": "Se 47%, In 43%; stretches In–Se"}, {"frequency_cm-1": 194, "symmetry": "A″", "area_percent_of_strongest": null, "kinetic_energy_and_motion": "Se 65%, In 31%; stretches In–Se"}, {"frequency_cm-1": 200, "symmetry": "A″", "area_percent_of_strongest": null, "kinetic_energy_and_motion": "Se 63%, In 35%; stretches In–Se"}, {"frequency_cm-1": 204, "symmetry": "A′", "area_percent_of_strongest": null, "kinetic_energy_and_motion": "Se 67%, In 32%; stretches In–Se"}], "optical_modes_by_where_symmetry_allows_them": {"Raman and infrared": "10A′ + 11A″"}, "mean_electronic_permittivity": 9.18}, "structure": {"cell": {"a": 8.888, "b": 8.899, "c": 7.527, "beta": 125.23}, "sites": [["Ag", "4a", 0, 0.1396, 0], ["In", "4a", 0.0198, 0.383, 0.4984], ["Te", "4a", 0.135, 0.1214, 0.7482], ["Se", "4a", 0.1362, 0.3796, 0.2495]], "relaxed_in": "r²SCAN+rVV10", "starting_structure": "a calculated one from the Open Quantum Materials Database"}, "ground_state": {"method": "r²SCAN+rVV10", "program": "dft", "energy_above_hull_meV_per_atom": 7, "magnetic_order": "none"}, "notes_on_the_results": {"notes": ["In r²SCAN+rVV10 the least direct gap is only 0.44 eV, under our limit of 0.7 eV, below which a response of third order depends strongly on the gap, and may not be converged. So the lines' areas are unsettled, and nothing that rests on them counts as a value.", "Its lines under 50 cm⁻¹ aren't counted among the strongest, in the shares or in the efficiencies. They lie close to the laser's own line, and their areas go nearly as the inverse square of an unsure frequency. As calculated, and in percent of the strongest line above 50 cm⁻¹, those areas are 4 at 24, 2 at 24 and 7 at 43 cm⁻¹.", "By the unsettled areas, the line of largest area above 50 cm⁻¹, at 141 cm⁻¹ and of symmetry A′, has an efficiency of 27769 × 10⁻⁹ per cm and steradian, and 72% of the area of all the transverse lines above 50 cm⁻¹. Together, they have 38504 × 10⁻⁹ per cm and steradian.", "In the vibration at 141 cm⁻¹, with the largest move of an atom taken as 0.1 Å, the first-order changes of length include +0.03 Å for In–Se (2.61 to 2.62 Å long), −0.06 to −0.05 Å for Ag–Se (2.63 to 2.65 Å long), −0.07 to −0.05 Å for Ag–Te (2.77 to 2.78 Å long) and +0.08 to +0.09 Å for In–Te (2.79 Å long).", "With a least direct gap of only 0.44 eV in r²SCAN+rVV10, the Raman strengths are rough, and in our test a gap of 1.2 eV gave ZnO the wrong strongest line. They grow fast as a gap narrows, so any error in the gap shows in them, and a laser of 2.33 eV that is near the real gap, or above it, gives other strengths, by resonance.", "Polar modes are given at their transverse frequencies, with only the Raman area that is scattered within about 15 cm⁻¹ of those. Their longitudinal and oblique waves scatter at other frequencies, up to 220 cm⁻¹, and are left out of the lines, the total and the shares."]}, "run_times": {"this_property": ["r²SCAN+rVV10 finite-difference Γ-point phonons with their ground state (8 atoms, 180 k-points): 3.7 min on 16 vCPUs (AMD EPYC).", "r²SCAN DFPT permittivity and Born charges with their ground state (8 atoms, 180 k-points, further k-points of its own for the field's response): 4.6 min on 16 vCPUs (AMD EPYC).", "r²SCAN DFPT Raman tensors and χ⁽²⁾ with their ground state (8 atoms, 48 k-points, 294-point k-mesh for the density and further k-points of its own for the field's response): 32 min on 16 vCPUs (AMD EPYC).", "Together these used 11 vCPU-hours."]}}